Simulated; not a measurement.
{"title": "Al in place of Si, by its depth in Si(001)-2×1, with its top layer of P", "sort": "surface segregation", "process": "epitaxy on Si from the vapour, or its doping, pretreatment or contamination", "equation": "Al (deep) + Si (shallow) → Al (shallow) + Si (deep)", "surface": "Si(001)-2×1, with its top layer of P: rows of dimers, eight to a cell. It is clean.", "series": [{"series": "surface segregation, as the dopant changes (crystal: Si; face: (001)-2×1; cover: none; top layers: with its top layer of P; where the dopant replaces only Si, whose outermost layer is the buried second one)", "what_changes": "the dopant", "here": "Al"}, {"series": "surface segregation, as the top layers change (dopant: Al; crystal: Si; face: (001)-2×1; cover: none)", "what_changes": "the top layers", "here": "with its top layer of P, where the dopant replaces only Si, whose outermost layer is the buried second one"}], "method": {"slab": "The slab has 14 atomic layers, and was built at the bulk's r²SCAN+rVV10 lattice constants. Its lowest two layers are held, as is the underside's ending of H. The top's reconstruction and cover were chosen, and weren't tested against others. The dopant was relaxed from the lattice's sites. No other form, such as an interstitial, was searched for. For this record DFT relaxed all but the 64 held atoms of the slab's 256 (AlSi₂₀₇P₁₆H₃₂), in a periodic cell of 15.37 by 15.37 Å at 90° (2.36 nm²) that is 32.5 Å high. Any DFT that went into making the slab beforehand, as for its lattice constants, was done in our DFT code, another plane-wave PAW code.", "dft": "Plane-wave PAW DFT in VASP 6.6.1, with a cutoff of 500 eV, the single k-point (0.25, 0.25), Gaussian smearing of 0.02 eV and a dipole correction. The PAW datasets are VASP's Al, H_GW, P_h and Si, whose projectors are applied in real space on slabs. Structures were converged on r²SCAN+rVV10's own forces, to 0.03 eV/Å unless a doubt says otherwise, by our optimiser, in which a learned potential only chooses the next point. Each energy is then a single point from a fresh start, with its total moment held at a whole number. Where a closed shell on a slab had orbitals that polarise easily, or a narrow gap, a start with opposed moments was tried too, and a triplet if that won, if the gap was narrow or, in r²SCAN+rVV10, if one atom had filled and empty levels close together. A molecule with a small gap was tried at other total moments. Other methods began from r²SCAN+rVV10's moments, and on a slab kept an open shell's total. The lowest state is given, and that search can miss a lower one. The values in HSE06-D3(BJ), rev-vdW-DF2 and RPBE are such single points on r²SCAN+rVV10's structures, and not those methods' own minima or saddles. RPBE has no dispersion term, so can put a state that dispersion binds, as it does a large adsorbed molecule, far too high. Short launches in RPBE start each run, seed its spins, and print the charges of r²SCAN+rVV10's orbitals, which they then hold still. Their energies and forces, of which VASP can warn, aren't used.", "search": "Each slab was relaxed by DFT from the built lattice, with no search for rebuilt forms, so a lower form may exist."}, "known_errors": ["This sort of step missed our check against measurements. Against 6 measured segregation enthalpies on Si(001) and Ge(001), r²SCAN+rVV10 was off by 0.29 eV on average (53% of their mean size), and too low in 4. On the same structures the error was 0.30 eV (53%) in HSE06-D3(BJ), 0.26 eV (47%) in rev-vdW-DF2, 0.28 eV (51%) in RPBE. Of 9 differences over 0.3 eV between those cases, r²SCAN+rVV10 had the right sign in 8, and was off by 0.39 eV (72%) on average. The references are all one laboratory's, from growth that may not have reached equilibrium, and no compound was checked. These checks, and any counts of repeated searches, are from calculations in our DFT code, another code. On our DFT code's structures for 81 cases, VASP's barriers and energies differed from that code's by a mean 0.016 eV in r²SCAN+rVV10 (1.4% of their mean size), by 0.009 eV or less in HSE06-D3(BJ) and RPBE (under 1%), and by 0.031 eV in rev-vdW-DF2 (3%). In the 38 quickest of 64 cases that were repeated whole, r²SCAN+rVV10's values differed by a median 0.013 eV (1%). But three of those searches ended with another path or site, and had values up to fourfold, or 1.5 eV, apart.", "In our DFT code, a finer k-mesh moved barriers and reaction energies by under 0.01 eV on average (under 1%), and by 0.17 eV at most.", "Segregation energies can depend more on the k-mesh than that average, where the dopant gives a carrier. A dopant can also give its carrier to the surface's own states, and its energy then needn't have levelled off by the deep reference's layer. Those tests were in our DFT code.", "Energies are electronic ones, extrapolated to no smearing, with no zero-point, thermal or entropy terms and no spin–orbit coupling. They hold for this slab and coverage, and the slab's size wasn't varied for this case."], "values": [{"quantity": "segregation energy to the second atomic layer", "definition": "The neutral slab's energy with the Al atom there, less that with it in the ninth atomic layer, so it's negative where the shallower site is favoured. There is one Al atom to 236 Å² of the face, so neither state is the dilute bulk's.", "eV": {"r²SCAN+rVV10": -1.16, "HSE06-D3(BJ)": -1.28, "rev-vdW-DF2": -1.0, "RPBE": -0.98}, "agreement": "The slab's 3 methods with dispersion agree on the sign, and span 0.28 eV, or 24% of r²SCAN+rVV10's value. RPBE, without dispersion, has the same sign as r²SCAN+rVV10."}, {"quantity": "segregation energy to the third atomic layer (between the dimer rows)", "definition": "As for the value before, at this site.", "eV": {"r²SCAN+rVV10": -0.69, "HSE06-D3(BJ)": -0.73, "rev-vdW-DF2": -0.61, "RPBE": -0.59}, "agreement": "The slab's 3 methods with dispersion agree on the sign, and span 0.12 eV, or 17% of r²SCAN+rVV10's value. RPBE, without dispersion, has the same sign as r²SCAN+rVV10."}, {"quantity": "segregation energy to the third atomic layer (under a dimer row)", "definition": "As for the value before, at this site.", "eV": {"r²SCAN+rVV10": 0.0, "HSE06-D3(BJ)": -0.1, "rev-vdW-DF2": 0.05, "RPBE": 0.06}, "agreement": "The slab's 3 methods with dispersion disagree on the sign, and span 0.15 eV."}, {"quantity": "segregation energy to the fourth atomic layer (between the dimer rows)", "definition": "As for the value before, at this site.", "eV": {"r²SCAN+rVV10": -0.45, "HSE06-D3(BJ)": -0.45, "rev-vdW-DF2": -0.4, "RPBE": -0.41}, "agreement": "The slab's 3 methods with dispersion agree on the sign, and span 0.05 eV, or 11% of r²SCAN+rVV10's value. RPBE, without dispersion, has the same sign as r²SCAN+rVV10."}, {"quantity": "segregation energy to the fourth atomic layer (under a dimer row)", "definition": "As for the value before, at this site.", "eV": {"r²SCAN+rVV10": 0.09, "HSE06-D3(BJ)": 0.03, "rev-vdW-DF2": 0.11, "RPBE": 0.11}, "agreement": "The slab's 3 methods with dispersion agree on the sign, and span 0.08 eV. RPBE, without dispersion, has the same sign as r²SCAN+rVV10."}, {"quantity": "segregation energy to the sixth atomic layer", "definition": "As for the value before, at this site.", "eV": {"r²SCAN+rVV10": -0.08, "HSE06-D3(BJ)": -0.09, "rev-vdW-DF2": -0.07, "RPBE": -0.06}, "agreement": "The slab's 3 methods with dispersion agree on the sign, and span 0.02 eV. RPBE, without dispersion, has the same sign as r²SCAN+rVV10."}], "notes": ["HSE06-D3(BJ)'s values, and any that build on them, are less sure for the state “Al in the second atomic layer”, the state “Al in the third atomic layer (between the dimer rows)”, the state “Al in the fourth atomic layer (between the dimer rows)”, the state “Al in the fourth atomic layer (under a dimer row)”, the state “Al in the sixth atomic layer” and the state “Al in the ninth atomic layer”, where r²SCAN+rVV10's gap is under 0.3 eV, since exact exchange on so few k-points can open a false gap.", "HSE06-D3(BJ)'s exact exchange is on VASP's coarser grid (PRECFOCK = Fast). "], "states": {"about": "All of these are r²SCAN+rVV10's, unless a key names another method. An atom's number is its place in the cell, and a bonded neighbour is any atom within about 1.3 times the sum of the covalent radii, which at a saddle can be a mere contact. An atom's moment is that within its Voronoi cell. A slab's gap and edges are those of the whole thin slab at its k-points, surface states and underside included, so they aren't the material's own. Those points omit Γ, so they can overstate even the slab's gap, and serve only to compare states. The dipole is the whole cell's, and is positive where its positive end is on top. Bader's charges are left out where their basins were doubtful, and on a slab with covalent bonds between like atoms, where their signs can mislead. Hirshfeld's are on another scale, and are usually several times smaller. ", "each": [{"state": "Al in the second atomic layer", "formula": "AlSi₂₀₇P₁₆H₃₂", "forms_relaxed_by_dft": 5, "bonded_neighbours_Å": {"Al23": "P7 2.43, P11 2.44, Si39 2.43, Si38 2.47"}, "hirshfeld_charges_e": {"Al23": 0.14}, "moments_muB": {"cell": 1.0, "P11": 0.19, "P7": 0.15, "Si39": 0.12}, "gap_eV": {"r²SCAN+rVV10": 0.27, "HSE06-D3(BJ)": 0.55}, "band_edges_from_the_vacuum_eV": {"r²SCAN+rVV10": {"highest_filled": -5.74, "lowest_empty": -5.47}, "HSE06-D3(BJ)": {"highest_filled": -5.99, "lowest_empty": -5.44}}, "dipole_e_Å": -1.0, "positions_Å": "P7 8.55 3.70 24.49; P11 8.56 7.81 24.45; Al23 7.83 5.74 23.38; Si38 5.69 5.76 22.15; Si39 9.58 5.76 21.70"}, {"state": "Al in the third atomic layer (between the dimer rows)", "formula": "AlSi₂₀₇P₁₆H₃₂", "forms_relaxed_by_dft": 2, "bonded_neighbours_Å": {"Al38": "Si54 2.46, Si58 2.46, Si23 2.46, Si22 2.46"}, "hirshfeld_charges_e": {"Al38": 0.06}, "moments_muB": {"cell": 1.0}, "gap_eV": {"r²SCAN+rVV10": 0.09, "HSE06-D3(BJ)": 0.16}, "band_edges_from_the_vacuum_eV": {"HSE06-D3(BJ)": {"highest_filled": -5.95, "lowest_empty": -5.79}}, "dipole_e_Å": -0.95, "positions_Å": "Si22 3.57 5.77 23.32; Si23 7.95 5.76 23.32; Al38 5.76 5.77 22.19; Si54 5.76 3.82 20.69; Si58 5.76 7.71 20.69"}, {"state": "Al in the third atomic layer (under a dimer row)", "formula": "AlSi₂₀₇P₁₆H₃₂", "forms_relaxed_by_dft": 2, "bonded_neighbours_Å": {"Al39": "Si55 2.37, Si59 2.37, Si23 2.40, Si24 2.40"}, "hirshfeld_charges_e": {"Al39": 0.03}, "moments_muB": {"cell": 1.0, "P7": 0.11, "P8": 0.11, "P11": 0.11, "P12": 0.11}, "gap_eV": {"r²SCAN+rVV10": 0.31, "HSE06-D3(BJ)": 0.6}, "band_edges_from_the_vacuum_eV": {"r²SCAN+rVV10": {"highest_filled": -5.69, "lowest_empty": -5.37}, "HSE06-D3(BJ)": {"highest_filled": -5.93, "lowest_empty": -5.33}}, "dipole_e_Å": -0.95, "positions_Å": "Si23 7.86 5.76 23.29; Si24 11.35 5.77 23.29; Al39 9.61 5.76 21.63; Si55 9.61 3.77 20.35; Si59 9.61 7.76 20.35"}, {"state": "Al in the fourth atomic layer (between the dimer rows)", "formula": "AlSi₂₀₇P₁₆H₃₂", "forms_relaxed_by_dft": 2, "bonded_neighbours_Å": {"Al58": "Si74 2.45, Si75 2.45, Si42 2.45, Si38 2.45"}, "hirshfeld_charges_e": {"Al58": 0.05}, "moments_muB": {"cell": 1.0}, "gap_eV": {"r²SCAN+rVV10": 0.08, "HSE06-D3(BJ)": 0.16}, "band_edges_from_the_vacuum_eV": {"HSE06-D3(BJ)": {"highest_filled": -5.97, "lowest_empty": -5.81}}, "dipole_e_Å": -0.87, "positions_Å": "Si38 5.77 5.72 22.20; Si42 5.76 9.66 22.20; Al58 5.77 7.69 20.74; Si74 3.90 7.69 19.16; Si75 7.63 7.69 19.16"}, {"state": "Al in the fourth atomic layer (under a dimer row)", "formula": "AlSi₂₀₇P₁₆H₃₂", "forms_relaxed_by_dft": 2, "bonded_neighbours_Å": {"Al59": "Si43 2.36, Si39 2.36, Si76 2.39, Si75 2.40"}, "hirshfeld_charges_e": {"Al59": 0.03}, "moments_muB": {"cell": 1.0, "P11": 0.13, "P12": 0.13}, "gap_eV": {"r²SCAN+rVV10": 0.15, "HSE06-D3(BJ)": 0.34}, "band_edges_from_the_vacuum_eV": {"r²SCAN+rVV10": {"highest_filled": -5.76, "lowest_empty": -5.61}, "HSE06-D3(BJ)": {"highest_filled": -6.0, "lowest_empty": -5.66}}, "dipole_e_Å": -0.91, "positions_Å": "Si39 9.60 5.73 21.66; Si43 9.60 9.65 21.66; Al59 9.61 7.69 20.34; Si75 7.53 7.69 19.15; Si76 11.68 7.69 19.14"}, {"state": "Al in the sixth atomic layer", "formula": "AlSi₂₀₇P₁₆H₃₂", "forms_relaxed_by_dft": 2, "bonded_neighbours_Å": {"Al87": "Si75 2.41, Si71 2.41, Si102 2.41, Si103 2.42"}, "hirshfeld_charges_e": {"Al87": 0.04}, "moments_muB": {"cell": 1.0}, "gap_eV": {"r²SCAN+rVV10": 0.07, "HSE06-D3(BJ)": 0.15}, "band_edges_from_the_vacuum_eV": {"HSE06-D3(BJ)": {"highest_filled": -5.98, "lowest_empty": -5.83}}, "dipole_e_Å": -0.8, "positions_Å": "Si71 7.57 3.79 19.22; Si75 7.58 7.73 19.22; Al87 7.63 5.77 17.83; Si102 5.71 5.76 16.38; Si103 9.65 5.76 16.49"}, {"state": "Al in the ninth atomic layer", "formula": "AlSi₂₀₇P₁₆H₃₂", "forms_relaxed_by_dft": 2, "bonded_neighbours_Å": {"Al139": "Si151 2.41, Si123 2.41, Si155 2.42, Si122 2.43"}, "hirshfeld_charges_e": {"Al139": 0.05}, "moments_muB": {"cell": 1.0}, "gap_eV": {"r²SCAN+rVV10": 0.05, "HSE06-D3(BJ)": 0.12}, "band_edges_from_the_vacuum_eV": {"HSE06-D3(BJ)": {"highest_filled": -6.03, "lowest_empty": -5.91}}, "dipole_e_Å": -0.77, "positions_Å": "Si122 5.70 7.70 15.11; Si123 9.67 7.69 15.20; Al139 7.73 7.69 13.77; Si151 7.69 5.72 12.37; Si155 7.69 9.67 12.37"}]}, "run_times": ["r²SCAN+rVV10 relaxation in VASP, with the learned potential PET-MAD choosing the steps, 17 runs (256 atoms): 5,354 to 36,963 s each on 32 vCPUs (AMD EPYC, Intel Xeon).", "r²SCAN+rVV10 single point in VASP, after a rough start in RPBE, 17 runs (256 atoms): 4,762 to 28,604 s each on 32 vCPUs (AMD EPYC, Intel Xeon).", "rev-vdW-DF2 single point in VASP, after a rough start in RPBE, 7 runs (256 atoms): 3,168 to 5,453 s each on 32 vCPUs (AMD EPYC).", "RPBE single point in VASP, after a rough start in RPBE, 7 runs (256 atoms): 1,888 to 11,359 s each on 32 vCPUs (AMD EPYC, Intel Xeon).", "a single point in VASP, with no result as it passed its time limit, 2 runs: 54,004 s each on 32 vCPUs (AMD EPYC).", "HSE06-D3(BJ) single point in VASP, after a rough start in RPBE, 7 runs (256 atoms): 33,922 to 52,721 s each on 32 vCPUs (AMD EPYC, Intel Xeon)."]}